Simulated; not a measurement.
{"series": "Scattering at Al3Li(111), under a thin layer or a sheet", "what_changes": "the layer", "about": "These values are gathered from the members' own records, and the series may have further members that aren't given here. A pair of members is compared in the methods that have both. The methods disagree on it if two put it in opposite orders, each by more than any stated margin, and it's otherwise too close to tell if one is within that margin. Signs are counted likewise. A percentage is null where the mean size is within the margin. Agreement between methods doesn't show that they're right.", "quantities": [{"quantity": "drift_lost", "methods_and_checks": ["Plane-wave PAW DFT in the DFT code gave the probabilities with which the face reflects each Bloch state at the Fermi level of a half-infinite crystal into each other one. Boltzmann's equation then gave what that costs a current along the face, with the crystal's own band velocities and one mean free path for all states. Nothing is fitted. Structures were relaxed in r²SCAN (with rVV10 under a sheet), in cells about 1 nm wide, but for steps and ordered layers. A learned potential first relaxed any defects and roughness, and annealed or melted any cover that was laid at random, which may have ordered. All methods share those structures. Faces and their endings were chosen by their geometry, and not by their energies. drift_lost is 0 for a face that keeps every electron's velocity along it, and 1 for a diffuse one, and it passes 1 where electrons are turned back. One minus it is the specularity that gives a thick film the same resistivity under Fuchs' boundary condition on this crystal's own Fermi surface. That isn't the one that the free-electron formula would fit, nor the share that keeps its wavevector. The added resistivity times the thickness is for one such face on a film that is much thicker than the mean free path, and doesn't depend on that path. Both are means over the current's directions in the face, unless one is named. A point defect's cross-section is the rise in drift_lost over the flat bare face's, times the area for each defect. The atoms are frozen. Left out are roughness on scales beyond the cell, any conduction by surface states or by a covering layer itself, collisions while an electron lingers at the face, and a thin film's own quantised bands. This method missed its lab check. The main method differed from 14 measured rises in resistivity of thin single-crystal films, of 6 elemental metals, by a factor of 1.8 on average (all too low), with a guessed roughness or cover and the other face diffuse. In the one magnet it was over fourfold too low. It differed from 12 measured effects of covering or roughening a face by a factor of 2.0 on average, and on differences between one metal's covers did hardly better than predicting none. Nearly all of those measurements are from one laboratory. No compound has a firm check. Earlier calculations of scattering at faces missed too. For adsorbates in eight small cells, a cutoff of 570 eV, a thicker slab and a denser self-consistent mesh each moved drift_lost by at most 1.5%, four times the summed k-points by at most 3% (but one bare face's by 7%), and a deeper and finer relaxation by at most 6%. Cells 1.5 times as wide moved it by at most 3% for four rough faces and by +13% for an oxidised one, and raised four lone adsorbates' cross-sections by 0 to 23%. A smearing of 0.2 eV can itself change a face's reflections. Quantum wave packets, in tight-binding models fitted to DFT, were run on wide unrelaxed films 4 to 10 nm thick, with a lifetime of 15 fs. Their rise over the bulk's resistivity was the following multiple of this model's for the same finite film: 1.07 to 1.4 for rough Cu(111) and Cu(100), 1.4 to 1.6 for rough Rh(111), 1.6 to 2.4 for rough Mo(100), 0.8 to 0.9 for flat Cu(111), 1.2 to 1.3 for flat Rh(111), and 1.6 to 1.9 for flat Mo(100). On flat Cu(100) they gave a rise of 2 to 4%, where this model gives under 0.5%."], "members": [{"member": "flat and bare", "r²SCAN": 0.685, "PBEsol": 0.685, "LAK": 0.683}, {"member": "a thin quenched layer of Al2O3", "r²SCAN": 0.885, "PBEsol": 0.895, "LAK": 0.886}, {"member": "a thin quenched layer of SiO2", "r²SCAN": 0.916, "PBEsol": 0.931, "LAK": 0.907}, {"member": "a thin quenched layer of TiN", "note": "So thin a layer of TiN can crystallise as it cools, and its scattering then hangs on how its count of atoms fits the cell. Here one sample formed planes, of 2+23+23 atoms. Sample 1 of the layer is at least partly crystalline: in its most ordered slice of 16 heavy atoms, the strongest Bragg peak off the normal is 0.99 of the way from that of random places to a lattice's. Sample 2 of the layer is at least partly crystalline: in its most ordered slice of 16 heavy atoms, the strongest Bragg peak off the normal is 0.88 of the way from that of random places to a lattice's. Its two samples' drift_lost differs by 0.08.", "r²SCAN": 0.898, "PBEsol": 0.913, "LAK": 0.891}], "agreement": {"margin": 0.02, "all methods": {"on_each_member's_sign": {"agree": 4, "disagree": 0}, "on_each_pair's_order": {"agree": 4, "disagree": 0, "too_close_to_tell": 2}}, "PBEsol against r²SCAN": {"on_each_member's_sign": {"agree": 4, "disagree": 0}, "on_each_pair's_order": {"agree": 4, "disagree": 0, "too_close_to_tell": 2}, "mean_difference": 0.01, "mean_absolute_difference_as_percent_of_the_mean_size": 1.2, "mean_absolute_difference_in_changes_between_members_as_percent_of_their_mean_size": 7.1}, "LAK against r²SCAN": {"on_each_member's_sign": {"agree": 4, "disagree": 0}, "on_each_pair's_order": {"agree": 4, "disagree": 0, "too_close_to_tell": 2}, "mean_difference": -0.00425, "mean_absolute_difference_as_percent_of_the_mean_size": 0.6, "mean_absolute_difference_in_changes_between_members_as_percent_of_their_mean_size": 5.0}}}]}